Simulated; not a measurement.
{"formula": "Pt2AuSn4", "space_group": "R-3m", "property": "relaxed structure and formation energy", "method": {"name": "r²SCAN", "program": "our DFT code", "known_error": "On alloys and other crystals with few anions or none in our tests, it missed measured formation enthalpies by 0.05 eV per atom and volumes by 1.5% on average. Its competing phases and elements may have used any of our builds. Put on one zero, their energies agreed within 0.13 meV per atom in nine of ten, but about one magnetic run in fifty ended in another state."}, "notes": ["A learned potential took the relaxation's first steps, and DFT finished it. No distortion of lower symmetry was looked for, except any that an order of spins or orbitals brings, so the crystal may be unstable against one.", "The values with spin–orbit coupling rest on a further run, with no atom moved. All the others leave it out. In our tests on six compounds, our DFT code and VASP differed by 0.01 eV per atom on average in the coupling's effect on the formation energy.", "The hull is built from a list of measured and predicted phases of these elements, in the same method. Most of those were relaxed by a learned potential and then loosely by DFT, which in a few left the potential's cell as it was.", "In our tests the cohesive energies of 22 transition metals missed by 0.4 eV per atom on average, and a compound carries its elements' errors in proportion.", "The states at the Fermi level are averaged over about 0.1 eV.", "A label such as Sn1 counts that element's sites, in the structure's order.", "The formation energy is relative to fcc Pt, fcc Au and grey Sn.", "Our list of phases has no other structure of this formula, so none was compared.", "r²SCAN puts grey tin, the reference for Sn, about 0.1 eV per atom too far below white tin, the metal (against the real difference in Mehl et al., arXiv:2010.07168). So a metal's formation energy can be about 0.1 eV too high for each Sn atom, as our fit to measured intermetallics also finds, with a wide scatter. That changes its energy above the hull only where elemental Sn is a competing phase."], "values": {"formation_energy_eV_per_atom": -0.413, "energy_above_hull_meV_per_atom": 0, "cohesive_energy_eV_per_atom": 4.39, "band_gap_eV": 0.0, "states_at_fermi_level_per_eV_per_atom": 0.31, "unenhanced_sommerfeld_coefficient_mJ_per_K2_per_mol_of_atoms": 0.72, "density_g_per_cm3": 11.42, "volume_Å3_per_atom": 22.06, "magnetic_order": "none", "formation_energy_with_spin_orbit_eV_per_atom": -0.397, "band_gap_with_spin_orbit_eV": 0.0, "states_at_fermi_level_with_spin_orbit_per_eV_per_atom": 0.29, "dimensions_of_bonding": 3, "is_polar": false, "nearest_neighbours_Å": {"Pt–Sn": 2.7, "Pt–Au": 2.77}, "neighbours": {"Pt": "7 Sn (3 at 2.70, 1 at 2.78 and 3 at 2.85 Å) and 1 Au at 2.77 Å", "Au": "2 Pt at 2.77 Å and 6 Sn at 2.93 Å", "Sn1": "4 Pt (3 at 2.70 and 1 at 2.78 Å) and 6 Sn (3 at 3.16 and 3 at 3.37 Å)", "Sn2": "3 Pt at 2.85 Å, 3 Au at 2.93 Å and 3 Sn at 3.37 Å"}, "lowest_mixture_of_other_formulas": [{"formula": "Pt3AuSn6", "space_group": "R-3m", "share_of_atoms": 0.714, "formation_energy_eV_per_atom": -0.418, "structure_is_by_analogy": true}, {"formula": "AuSn", "space_group": "P6_3/mmc", "share_of_atoms": 0.143, "formation_energy_eV_per_atom": -0.13, "structure_is_from": "the Materials Project"}, {"formula": "PtSn", "space_group": "P6_3/mmc", "share_of_atoms": 0.143, "formation_energy_eV_per_atom": -0.607, "structure_is_from": "the Materials Project"}], "energy_above_that_mixture_meV_per_atom": -9}, "structure": {"cell": {"a": 4.398, "c": 27.656}, "sites": [["Pt", "6c", 0, 0, 0.1], ["Au", "3a", 0, 0, 0], ["Sn", "6c", 0, 0, 0.2005], ["Sn", "6c", 0, 0, 0.3863]], "relaxed_in": "r²SCAN", "before_relaxation": {"source": "a calculated one from the Open Quantum Materials Database", "space_group": "R-3m", "cell": {"a": 4.444, "c": 27.864}, "sites": [["Pt", "6c", 0, 0, 0.1001], ["Au", "3a", 0, 0, 0], ["Sn", "6c", 0, 0, 0.2007], ["Sn", "6c", 0, 0, 0.3864]]}}, "notes_on_the_results": {"notes": ["The relaxed crystal is itself among the listed phases, one built by analogy with a form of Ni₂AuSn₄.", "No lower state came from starting with parallel spins."]}, "run_times": {"relaxation_and_ground_state": ["The learned potential PET-MAD, first guess at the structure, which DFT may not use (7 atoms): 16 s on 4 vCPUs (AMD EPYC).", "Our DFT code, r²SCAN single point, 5 runs (7 atoms): from 10 s (256 k-points, light settings) to 21 s (722 k-points) on 4 vCPUs (Intel Xeon), summing to 79 s.", "Our DFT code, r²SCAN relaxation, 2 runs (7 atoms): 6 s (338 k-points, 4 steps) and 7 s (722 k-points, 3 steps) on 16 vCPUs (AMD EPYC).", "Our DFT code, r²SCAN single point with band energies (7 atoms, 392 k-points, bands at 156 k-points): 42 s on 4 vCPUs (Intel Xeon).", "Our DFT code, r²SCAN single point with density of states (7 atoms, 196 k-points, 1,568-point k-mesh for the density of states): 26 s on 4 vCPUs (Intel Xeon).", "Our DFT code, r²SCAN+SOC single point with density of states (7 atoms, 196 k-points, 1,568-point k-mesh for the density of states): 17 s on 16 vCPUs (AMD EPYC).", "Together these used 19 vCPU-minutes."]}}